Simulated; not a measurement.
{"formula": "Ba2MgIr4Si4", "space_group": "Cmcm", "property": "relaxed structure and formation energy", "method": {"name": "r²SCAN", "program": "our DFT code", "known_error": "On alloys and other crystals with few anions or none in our tests, it missed measured formation enthalpies by 0.05 eV per atom and volumes by 1.5% on average. Its competing phases and elements may have used any of our builds. Put on one zero, their energies agreed within 0.13 meV per atom in nine of ten, but about one magnetic run in fifty ended in another state."}, "notes": ["A learned potential took the relaxation's first steps, and DFT finished it. No distortion of lower symmetry was looked for, except any that an order of spins or orbitals brings, so the crystal may be unstable against one.", "The values with spin–orbit coupling rest on a further run, with no atom moved. All the others leave it out. In our tests on six compounds, our DFT code and VASP differed by 0.01 eV per atom on average in the coupling's effect on the formation energy.", "The hull is built from a list of measured and predicted phases of these elements, in the same method. Most of those were relaxed by a learned potential and then loosely by DFT, which in a few left the potential's cell as it was.", "In our tests the cohesive energies of 22 transition metals missed by 0.4 eV per atom on average, and a compound carries its elements' errors in proportion.", "The states at the Fermi level are averaged over about 0.1 eV.", "A label such as Ir1 counts that element's sites, in the structure's order.", "The formation energy is relative to bcc Ba, hcp Mg, fcc Ir and diamond Si.", "Our list of phases has no other structure of this formula, so none was compared."], "structure": {"cell": {"a": 10.83, "b": 7.104, "c": 11.341}, "sites": [["Ba", "8e", 0.2017, 0, 0], ["Mg", "4c", 0, 0.0252, 0.25], ["Ir", "8f", 0, 0.3206, 0.6274], ["Ir", "8g", 0.1314, 0.3711, 0.25], ["Si", "8f", 0, 0.3502, 0.0785], ["Si", "8g", 0.1837, 0.7057, 0.25]], "relaxed_in": "r²SCAN", "before_relaxation": {"source": "a guess, made by putting other elements into another crystal's structure, and relaxing or resizing it with learned potentials", "space_group": "Cmcm", "cell": {"a": 10.85, "b": 7.077, "c": 11.356}, "sites": [["Ba", "8e", 0.2019, 0, 0], ["Mg", "4c", 0, 0.0274, 0.25], ["Ir", "8f", 0, 0.3182, 0.6288], ["Ir", "8g", 0.1308, 0.3728, 0.25], ["Si", "8f", 0, 0.3529, 0.0765], ["Si", "8g", 0.1836, 0.7108, 0.25]]}}, "values": {"formation_energy_eV_per_atom": -0.869, "energy_above_hull_meV_per_atom": 15, "cohesive_energy_eV_per_atom": 5.68, "band_gap_eV": 0.0, "states_at_fermi_level_per_eV_per_atom": 0.44, "unenhanced_sommerfeld_coefficient_mJ_per_K2_per_mol_of_atoms": 1.03, "density_g_per_cm3": 8.98, "volume_Å3_per_atom": 19.83, "magnetic_order": "none", "formation_energy_with_spin_orbit_eV_per_atom": -0.856, "band_gap_with_spin_orbit_eV": 0.0, "states_at_fermi_level_with_spin_orbit_per_eV_per_atom": 0.46, "dimensions_of_bonding": 3, "is_polar": false, "nearest_neighbours_Å": {"Ir–Si": 2.32, "Mg–Ir": 2.82, "Ba–Si": 3.42}, "neighbours": {"Ba": "8 Si at 3.42 to 3.53 Å, 6 Ir (2 at 3.47, 2 at 3.49 and 2 at 3.76 Å), 2 Mg at 3.58 Å and 2 Ba at 3.70 Å", "Mg": "4 Ir (2 at 2.82 and 2 at 2.84 Å), 4 Si at 3.02 Å and 4 Ba at 3.58 Å", "Ir1": "4 Si (1 at 2.34, 1 at 2.40 and 2 at 2.43 Å), 3 Ir (1 at 2.78 and 2 at 2.96 Å), 1 Mg at 2.82 Å and 4 Ba (2 at 3.47 and 2 at 3.76 Å)", "Ir2": "4 Si (1 at 2.32, 2 at 2.41 and 1 at 2.44 Å), 1 Mg at 2.84 Å, 3 Ir (1 at 2.85 and 2 at 2.96 Å) and 2 Ba at 3.49 Å", "Si1": "4 Ir (1 at 2.34, 1 at 2.40 and 2 at 2.41 Å), 1 Si at 2.77 Å, 1 Mg at 3.02 Å and 4 Ba (2 at 3.43 and 2 at 3.52 Å)", "Si2": "4 Ir (1 at 2.32, 2 at 2.43 and 1 at 2.44 Å), 1 Mg at 3.02 Å and 4 Ba (2 at 3.42 and 2 at 3.53 Å)"}, "lowest_mixture_of_other_formulas": [{"formula": "BaIr2Si2", "space_group": "P2_1/c", "share_of_atoms": 0.682, "formation_energy_eV_per_atom": -0.958, "structure_is_from": "the Materials Project"}, {"formula": "Mg2IrSi", "space_group": "P6_3/mmc", "share_of_atoms": 0.182, "formation_energy_eV_per_atom": -0.642, "structure_is_from": "OQMD"}, {"formula": "BaIrSi", "space_group": "Cmce", "share_of_atoms": 0.136, "formation_energy_eV_per_atom": -0.841, "structure_is_from": "Alexandria"}], "energy_above_that_mixture_meV_per_atom": 15}, "notes_on_the_results": {"notes": ["The relaxed crystal is itself among the listed phases, one built by analogy with a form of Ba₂MgIr₄Ge₄.", "No lower state came from starting with parallel or opposed spins."]}, "run_times": {"relaxation_and_ground_state": ["The learned potential PET-MAD, first guess at the structure, which DFT may not use (22 atoms): 20 s on 4 vCPUs (AMD EPYC).", "Our DFT code, r²SCAN single point, 2 runs (22 atoms): 29 s (24 k-points, spin-polarised) and 34 s (96 k-points, light settings) on 4 vCPUs (Intel Xeon).", "Our DFT code, r²SCAN single point, 11 runs: from 14 s to 59 s (both of those: 44 atoms, 48 k-points, spin-polarised, light settings) on 16 vCPUs, summing to 4.3 min.", "Our DFT code, r²SCAN relaxation (22 atoms, 108 k-points, 5 steps): 16 s on 16 vCPUs (AMD EPYC).", "Our DFT code, r²SCAN single point with band energies (22 atoms, 108 k-points, bands at 109 k-points): 55 s on 16 vCPUs (Intel Xeon).", "Our DFT code, r²SCAN single point with density of states (22 atoms, 63 k-points, 504-point k-mesh for the density of states): 16 s on 16 vCPUs (AMD EPYC).", "Our DFT code, r²SCAN+SOC single point with density of states (22 atoms, 63 k-points, 504-point k-mesh for the density of states): 55 s on 16 vCPUs (AMD EPYC).", "Together these used 1.9 vCPU-hours."]}}